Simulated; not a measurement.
{"formula": "CsCuRhCl6", "space_group": "C2", "property": "refractive index and optical absorption", "method": {"name": "r²SCAN+rVV10 by independent particles, moved to HSE06's gap, without excitons, local fields, phonons or spin–orbit coupling", "program": "dft", "known_error": "We have no test on magnets, and in our tests on 54 other crystals with direct gaps over 1.2 eV, it missed the refractive index measured below the gap by 3% on average."}, "notes": ["The onsets share the error of HSE06's gap. In our tests on 44 magnetic insulators of 3d metals, HSE06 missed the measured gap, mostly an edge of absorption, by 0.7 eV on average, and was usually too wide.", "Coordinates of k are in the reciprocal axes of the conventional cell.", "The remaining notes are on the crystal's structure and ground state.", "r²SCAN binds monovalent Cu in halides too weakly against divalent Cu and the metal, by 0.3 to 0.5 eV for each Cu atom in our tests against measurement. So it makes the real CuCl, CuBr and CuI unstable, and halides with less Cu too stable.", "Without a U, the gap in r²SCAN+rVV10 of a compound with moments on an open d shell can be several times too narrow.", "r²SCAN+rVV10 can choose the wrong magnetic order, or give one to a crystal that really has none."], "caution": "Some of these results are doubtful; see the notes after them.", "values": {"refractive_index_at_long_wavelengths": 1.87, "electronic_permittivity": 3.5, "refractive_index_at_589_nm": 1.96, "refractive_index_at_589_nm_by_polarisation": {"at 16° from c": 1.85, "at 18° from a": 2.01, "along b": 2.02}, "birefringence_at_long_wavelengths": 0.116, "birefringence_at_589_nm": 0.173, "abbe_number": null, "onset_of_direct_absorption_at_1_per_μm_eV": 2.48, "onset_above_band_gap_eV": 0.06, "onset_of_direct_absorption_at_10_per_μm_eV": 2.89, "direct_absorption_at_589_nm_per_μm": 0, "efficiency_of_an_ideal_solar_cell_0.5_μm_thick_by_direct_absorption_percent": 10.5}, "structure": {"cell": {"a": 6.325, "b": 10.374, "c": 7.812, "beta": 92.05}, "sites": [["Cs", "2a", 0, 0, 0], ["Cu", "2b", 0, 0.6919, 0.5], ["Rh", "2b", 0, 0.358, 0.5], ["Cl", "4c", 0.1324, 0.5277, 0.6743], ["Cl", "4c", 0.1557, 0.2083, 0.6878], ["Cl", "4c", 0.1888, 0.8486, 0.6525]], "relaxed_in": "r²SCAN+rVV10", "starting_structure": "a calculated one from the Alexandria database"}, "ground_state": {"method": "r²SCAN+rVV10", "program": "dft", "energy_above_hull_meV_per_atom": 61, "magnetic_order": "ferromagnetic", "kind_of_order_is_decided_in_this_method": false}, "notes_on_the_results": {"notes": ["Every transition is moved up by 1.77 eV, which makes the least direct gap 2.44 eV, as in HSE06. That is also its band gap, to within 0.02 eV.", "The transition across r²SCAN+rVV10's least direct gap, at the zone-boundary point k = (0, 1, 0.5), is forbidden or nearly so: its Kane energy 2|p|²/m is under 0.01 eV. No transition at that point up to 3.0 eV higher has a mean Kane energy of 1 eV.", "The polarisations' onsets lie close together: their spread, from where one reaches 1 per μm to where all do, is 0.06 eV.", "Up to 9 eV, the mean ε₂, smoothed by 0.1 eV, has 5 peaks, of which the lowest in energy and the most prominent are 1.0 at 3.0 eV, 1.5 at 4.3 eV, 4.3 at 6.1 eV and 2.8 at 7.6 eV.", "The mean index rises by 0.0929 from 656 to 486 nm, for an Abbe number of 10.3, which doesn't count, since the crystal absorbs at or near those wavelengths.", "Sunlight (AM1.5G) offers 7.2 mA/cm² above the band gap of 2.42 eV, of which a film 500 nm thick on a mirror, with no reflection at its front, absorbs 5.4. With only the radiative loss of a perfect absorber with that gap, a film's efficiency would be 10.5%. That is as uncertain as the absorption near the edge.", "The shift exceeds the gap that it corrects, so the strength of the absorption near the edge is uncertain. Where that absorption is strong, the index is uncertain too, even at long wavelengths. In a magnet one shift for all transitions is crude, and those within an ion's own shell, which colour many such crystals, are missing.", "The remaining notes are on the crystal's structure and ground state.", "The crystal's relaxation began in space group P312 with 9 atoms in the primitive cell, and didn't keep that symmetry.", "The magnetic order is undecided, since the lowest states are too close to rank with confidence."]}, "run_times": {"this_property": ["HSE06 single point with band energies (9 atoms, 30 k-points, bands at 5 k-points, spin-polarised): 68 s on 16 vCPUs (Intel Xeon).", "r²SCAN+rVV10 single point with independent-particle optics (9 atoms, 144 k-points, 36-point k-mesh for the optics, 95 bands, k·p interpolation between the k-points, spin-polarised): 45 s on 16 vCPUs (Intel Xeon).", "r²SCAN+rVV10 single point with independent-particle optics (9 atoms, 144 k-points, 1 k-point for the optics, 20 empty bands, spin-polarised): 61 s on 16 vCPUs (Intel Xeon).", "Together these used 46 vCPU-minutes."]}}